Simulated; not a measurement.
{"formula": "La10In3Sn3", "space_group": "P-62m", "property": "magnetic moments under pressure", "method": {"name": "r²SCAN, from cells of slightly less and more volume with the shape and atoms relaxed, at 0 K", "program": "dft", "known_error": "In our tests of r²SCAN on three strongly magnetic metals, the net moment's fall with pressure was within 12% of the measured one in two of them, but three times too small in YFe₂, and in 29 crystals whose d ln m/d ln V was 1 or more, another meta-GGA found no magnetic order in half, and typically differed by a factor of two in the rest."}, "notes": ["The values leave out spin–orbit coupling.", "The remaining notes are on the crystal's structure and ground state.", "r²SCAN can give a metal moments that are too large, or that the real one lacks, and can choose the wrong order."], "caution": "The crystal's structure or ground state is in some doubt; see the notes after the results.", "structure": {"cell": {"a": 9.653, "c": 6.919}, "sites": [["La", "3f", 0.2668, 0, 0], ["La", "3g", 0.7475, 0, 0.5], ["La", "4h", "1/3", "2/3", 0.2674], ["In", "3f", 0.6183, 0, 0], ["Sn", "3g", 0.3858, 0, 0.5]], "relaxed_in": "r²SCAN", "starting_structure": "a calculated one from the Alexandria database"}, "values": {"log_moment_slope_with_log_volume": -1.39, "hydrostatic_bulk_modulus_GPa": 40.9}, "ground_state": {"method": "r²SCAN", "program": "dft", "energy_above_hull_meV_per_atom": 38, "magnetic_order": "ferromagnetic", "kind_of_order_is_decided_in_this_method": false}, "notes_on_the_results": {"notes": ["With 2% less and more volume (steps of 0.02 in ln V), and the shape and atoms relaxed, in the same magnetic order, the pressure changes by +0.85 and −0.79 GPa, which is a bulk modulus of 40.9 GPa. Each 1% of volume changes a by 0.19% and c by 0.62%.", "The integral of the spin density's size, which is 0.30 μB per atom, changes by +3.30% when squeezed and by −2.25% when stretched, so d ln m/d ln V is −1.39. The net moment changes by +0.170 and −0.127 μB per formula unit.", "The remaining notes are on the crystal's structure and ground state.", "The magnetic order is undecided, since the lowest states are too close to rank with confidence."]}, "run_times": {"this_property": ["r²SCAN relaxation in a fixed cell, 5 runs (16 atoms, 175 k-points, spin-polarised): from 1.8 min (2 steps) to 4.0 min (4 steps) on 16 vCPUs (Intel Xeon), summing to 13 min."]}}